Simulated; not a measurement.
{"formula": "ScSn2", "space_group": "I4_1/amd", "property": "Bader charges", "method": {"name": "r²SCAN, with Bader's analysis of the density", "program": "our DFT code", "known_error": "In our tests on over 100 crystals, our DFT code's and VASP's mean charges of an element differed by 0.01 e in the median, and by about 0.3 e at most, in perchlorates, where our DFT code's match a calculation with all the electrons."}, "notes": ["Sites are numbered by element in the order of the structure's list, and are given only where an element's atoms differ by 0.05 e or more.", "A Bader charge is not an oxidation state: in a salt it's usually smaller, and in an alloy it also counts how the atoms share the space.", "Our own script averages the atoms' charges, and gives any maximum of the density on a bond between two like atoms of a non-metal or metalloid to those atoms.", "Electrons between the atoms, as in an electride, count as an atom's unless the density has a maximum there.", "The values leave out spin–orbit coupling."], "structure": {"origin_choice": 2, "cell": {"a": 4.241, "c": 31.386}, "sites": [["Sc", "8e", 0, 0.25, 0.0491], ["Sn", "4a", 0, 0.75, 0.125], ["Sn", "4b", 0, 0.25, 0.375], ["Sn", "8e", 0, 0.25, 0.2174]], "relaxed_in": "r²SCAN", "starting_structure": "a measured one from the Crystallography Open Database"}, "values": {"mean_charges_e": {"Sc": 1.43, "Sn": -0.72}, "charges_of_unlike_sites_e": {"Sn1": -0.5, "Sn2": -0.49, "Sn3": -0.94}, "mean_basin_volumes_Å3": {"Sc": 12.9, "Sn": 28.8}}, "ground_state": {"method": "r²SCAN", "program": "our DFT code", "energy_above_hull_meV_per_atom": 0, "magnetic_order": "none"}, "run_times": {"this_property": ["Our DFT code, r²SCAN single point with Bader charges (12 atoms, 324 k-points): 38 s on 4 vCPUs (Intel Xeon)."]}}